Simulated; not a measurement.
{"formula": "LuBi2O4I", "space_group": "P4/mmm", "property": "phonon spectrum", "method": {"name": "harmonic phonons by finite displacements in r²SCAN", "program": "The DFT code for the forces and phonopy 4.13 for the interpolation, with our own scripts for the force constants and sums", "known_error": "In our tests of r²SCAN on insulators without moments, the highest optical frequency at Γ, without any longitudinal shift, was typically 1.3% from the measured one (91 crystals) and the entropy at 298 K 1.2% (62), with nine in ten within about 6 and 4%, but one soft polar mode was 30% too low."}, "notes": ["The force constants are from frozen waves at 7 distinct wavevectors, on a superlattice that is at least 10 Å across.", "The LO–TO splitting is from Born charges and ε∞ found by perturbation theory with r²SCAN.", "The sums over the modes are given whether or not the crystal survives to each temperature, and leave out anharmonicity and thermal expansion.", "An instability between the calculated wavevectors could be missed, as could a weak one to a uniform strain.", "The Debye temperature is that of a Debye spectrum with the same mean frequency, and can lie far from the usual one, which rests on the sound waves.", "The dispersion's lines are in the reciprocal axes of the conventional cell, and run from Γ up to the wave that doubles the primitive cell. A point with * is interpolated, which is least sure for the lowest branches, and can make a real mode imaginary. At ζ = 0 the longitudinal modes have their shift for that direction.", "The vibrations are calculated without spin–orbit coupling, which can shift them with such heavy atoms.", "The remaining notes are on the crystal's structure and ground state.", "The gap in r²SCAN is typically 20 to 30% too narrow, by our tests.", "With spin–orbit coupling a gap in r²SCAN is usually too narrow, so it needn't be nearer the real one than the gap without."], "values": {"has_imaginary_modes": false, "highest_frequency_cm-1": 578, "optical_frequencies_at_gamma_cm-1": [58, 58, 59, 59, 66, 100, 100, 125, 184, 253, 253, 261, 261, 297, 399, 441, 456, 456, 460, 460, 545], "frequencies_at_zone_boundary_cm-1": {"Z": [24, 24, 40, 43, 43, 65, 65, 77, 100, 100, 130, 186, 255, 255, 259, 259, 298, 441, 456, 456, 461, 461, 513, 545], "R": [53, 58, 72, 72, 76, 87, 91, 94, 108, 134, 156, 159, 237, 355, 363, 371, 387, 387, 403, 422, 456, 477, 496, 517], "X": [53, 57, 71, 71, 73, 86, 94, 98, 102, 143, 155, 157, 236, 355, 361, 375, 385, 387, 404, 423, 451, 486, 496, 510], "M": [60, 90, 90, 101, 101, 102, 111, 123, 128, 134, 134, 172, 172, 238, 242, 275, 275, 285, 405, 405, 456, 530, 545, 578], "A": [60, 92, 92, 99, 99, 102, 115, 119, 128, 134, 134, 172, 172, 238, 242, 275, 275, 285, 405, 405, 459, 528, 553, 571]}, "dispersion_cm-1": {"(ζ, 0, 0)": {"ζ = 0": [0, 0, 0, 58, 58, 59, 66, 68, 100, 101, 125, 184, 253, 261, 261, 297, 391, 399, 441, 456, 456, 460, 529, 545], "ζ = 1/8*": [19, 30, 45, 60, 60, 62, 74, 77, 99, 106, 128, 172, 264, 270, 272, 301, 395, 395, 435, 453, 458, 463, 527, 541], "ζ = 1/4*": [41, 49, 58, 64, 68, 78, 88, 92, 97, 118, 139, 157, 260, 295, 303, 326, 388, 404, 428, 441, 449, 475, 519, 530], "ζ = 3/8*": [53, 56, 62, 71, 71, 87, 94, 98, 100, 135, 152, 154, 243, 333, 344, 349, 381, 406, 419, 435, 439, 484, 506, 516], "ζ = 1/2": [53, 57, 71, 71, 73, 86, 94, 98, 102, 143, 155, 157, 236, 355, 361, 375, 385, 387, 404, 423, 451, 486, 496, 510]}, "(ζ, ζ, 0)": {"ζ = 0": [0, 0, 0, 58, 58, 59, 66, 68, 100, 101, 125, 184, 253, 261, 261, 297, 391, 399, 441, 456, 456, 460, 529, 545], "ζ = 1/8*": [27, 32, 60, 61, 68, 71, 77, 84, 99, 114, 128, 167, 243, 248, 292, 312, 395, 410, 422, 443, 459, 475, 528, 540], "ζ = 1/4*": [56, 60, 61, 84, 85, 90, 91, 95, 113, 141, 145, 153, 218, 242, 265, 324, 376, 394, 419, 436, 443, 514, 517, 549], "ζ = 3/8*": [58, 83, 87, 91, 96, 97, 101, 117, 119, 142, 163, 166, 190, 228, 246, 294, 311, 321, 418, 422, 447, 524, 539, 567], "ζ = 1/2": [60, 90, 90, 101, 101, 102, 111, 123, 128, 134, 134, 172, 172, 238, 242, 275, 275, 285, 405, 405, 456, 530, 545, 578]}, "(0, 0, ζ)": {"ζ = 0": [0, 0, 0, 58, 58, 59, 59, 94, 100, 100, 125, 186, 253, 253, 261, 261, 297, 441, 456, 456, 460, 460, 513, 545], "ζ = 1/8*": [8, 8, 13, 54, 54, 61, 61, 91, 100, 100, 126, 186, 253, 253, 261, 261, 297, 441, 456, 456, 460, 460, 513, 545], "ζ = 1/4*": [15, 15, 26, 50, 50, 63, 63, 86, 100, 100, 128, 186, 254, 254, 260, 260, 298, 441, 456, 456, 461, 461, 513, 545], "ζ = 3/8*": [21, 21, 36, 45, 45, 65, 65, 80, 100, 100, 129, 186, 254, 254, 259, 259, 298, 441, 456, 456, 461, 461, 513, 545], "ζ = 1/2": [24, 24, 40, 43, 43, 65, 65, 77, 100, 100, 130, 186, 255, 255, 259, 259, 298, 441, 456, 456, 461, 461, 513, 545]}}, "density_of_states": {"bin_width_cm-1": 40, "percent_of_modes": [1, 16, 20, 10, 3, 3, 6, 5, 5, 4, 10, 5, 6, 6, 1]}, "mean_frequency_cm-1": 245, "mean_frequency_by_element_cm-1": {"Lu": 115, "Bi": 114, "O": 385, "I": 74}, "debye_temperature_of_the_mean_frequency_K": 469, "widest_gap_cm-1": 0, "zero_point_energy_meV_per_atom": 45.5, "vibrational_free_energy_meV_per_atom": {"50 K": 45, "100 K": 41, "200 K": 24, "298 K": -3, "600 K": -123, "1000 K": -341}, "vibrational_entropy_J_per_K_mol_atoms": {"50 K": 4.1, "100 K": 10.9, "200 K": 21.7, "298 K": 29.7, "600 K": 45.8, "1000 K": 58.2}, "isochoric_heat_capacity_J_per_K_mol_atoms": {"50 K": 7.1, "100 K": 12.5, "200 K": 18.7, "298 K": 21.5, "600 K": 24.0, "1000 K": 24.6}, "isochoric_specific_heat_at_298_K_J_per_g_K": 0.219, "mean_on_site_force_constant_N_per_m": {"Lu": 164, "Bi": 212, "O": 152, "I": 45}, "rms_displacement_along_one_axis_at_298_K_Å": {"Lu": 0.079, "Bi": 0.075, "O": 0.086, "I": 0.114}, "rms_displacement_along_one_axis_at_0_K_Å": {"Lu": 0.032, "Bi": 0.03, "O": 0.056, "I": 0.044}, "rms_displacement_by_axis_at_298_K_Å": {"Lu": {"c": 0.089, "perpendicular to c": 0.073}, "Bi": {"c": 0.077, "perpendicular to c": 0.074}, "O": {"c": 0.096, "perpendicular to c": 0.081}, "I": {"c": 0.132, "perpendicular to c": 0.104}}}, "structure": {"cell": {"a": 3.879, "c": 9.668}, "sites": [["Lu", "1a", 0, 0, 0], ["Bi", "2h", 0.5, 0.5, 0.2528], ["O", "4i", 0, 0.5, 0.1384], ["I", "1b", 0, 0, 0.5]], "relaxed_in": "r²SCAN", "starting_structure": "a measured one from the Crystallography Open Database"}, "ground_state": {"method": "r²SCAN", "program": "dft", "energy_above_hull_meV_per_atom": 0, "magnetic_order": "none"}, "notes_on_the_results": {"notes": ["The optical frequencies at Γ are without the shift of the longitudinal modes, which takes none above the highest.", "The zone's boundary is listed only where a wave doubles the cell. The softest mode there has 65% of its kinetic energy on Bi and 27% on Lu, and moves the atoms mostly perpendicular to c.", "The spectrum has no gap wider than 6 cm⁻¹."]}, "run_times": {"this_property": ["r²SCAN single point, 9 runs (8 atoms, 144 k-points): 13 to 28 s each on 4 vCPUs (AMD EPYC), summing to 3.4 min.", "r²SCAN single point, 24 runs: from 13 s (16 atoms, 72 k-points) to 72 s (32 atoms, 36 k-points) on 16 vCPUs, summing to 10 min.", "r²SCAN DFPT permittivity and Born charges with their ground state (8 atoms, 100 k-points, further k-points of its own for the field's response): 52 s on 4 vCPUs (AMD EPYC).", "phonopy, phonon spectrum and thermal properties from given force constants (8 atoms): 1 s on 4 vCPUs (Intel Xeon).", "phonopy, phonon density of states from given force constants (8 atoms): 2 s on 4 vCPUs (Intel Xeon).", "phonopy, phonon dispersion from given force constants (8 atoms): 2 s on 4 vCPUs (AMD EPYC).", "Together these used 3.0 vCPU-hours."]}}